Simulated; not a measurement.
{"property": "hyperfine couplings of a paramagnetic defect, as ESR and ENDOR would see them", "host": "orthorhombic Si₂N₂O", "formula": "Si2N2O", "defect": "Fe on a site of Si", "symbol": "Fe_Si", "charge": 1, "spin_S": "3/2", "method": "Every coupling is calculated by DFT, and not measured, in the plane-wave PAW program VASP 6.6.1 (a patched build), with the tensors as in Szász, Hornos, Marsman and Gali (Phys. Rev. B 88, 075202). Each is under its method's name: the screened hybrid HSE06; DD-PBE0, an unscreened hybrid with a share of 1/ε∞ = 0.311 of exact exchange (with ε∞ from r²SCAN in our DFT code); the meta-GGA r²SCAN; or the GGA PBEsol. With less exact exchange a trapped carrier tends to spread further. The cell has 160 sites, on r²SCAN's lattice from our DFT code, with the Γ point alone, a cutoff of 400 eV and the PAW files Fe_pv, N, O and Si_GW. The starting structure and the spin came from an earlier search over sites, shapes and spins, in r²SCAN and HSE06 in our DFT code. HSE06 relaxed it at that spin, aiming at forces under 0.05 eV/Å. Each method was then made self-consistent at that one structure and spin, from HSE06's orbitals. The contact term includes VASP's perturbative term for the core's polarisation at Fe, N and O, which VASP finds with a GGA's potential in every method. It leaves out the frozen core's polarisation at Si. No zero-field splitting is given, since this method can't give one for spins on heavier atoms or on separate anions. The calculation is scalar-relativistic, with no spin–orbit coupling, and so has no g shift and no orbital term. It has no vibrations either. Nuclear spins, moments and abundances are from EasySpin's table, after Stone (IAEA INDC(NDS)-0658 and 0650).", "lab_check": "For transition-metal guests' own nuclei, the method missed its check against 28 measured couplings: HSE06's median error in a coupling's size was 39%, with 8 within 30%. DD-PBE0's was 39%, r²SCAN's 51% and PBEsol's 48%. Even the 16 d³ and d⁵ ions of V to Fe, which have little orbital moment, were all too small in size in HSE06, by 30 to 57%. The 5 d⁷ and d⁸ ions of Co, Ni and Cu, whose orbital term is left out, were all too large, by 15 to 216%. For nuclei other than transition-metal guests' own, the method passed its check against 73 measured couplings of 45 centres: HSE06's median error in a coupling's size was 7%, with 65 within 30%. DD-PBE0's was 7%, r²SCAN's 10% and PBEsol's 19%. HSE06's median error in 16 measured quadrupole couplings' sizes was 8%, and 58 of 71 centres had the point group of their source's model. Signs weren't checked, and many of the measured values were read from abstracts or from others' tables. Another 8 measured centres have no finished calculation.", "known_error": "In tests in HSE06 on a few centres, the largest coupling of the atom with the most spin changed by up to 7% in a cell twice as large (5 centres, in SiC, AlN, Si₃N₄ and HfO₂), by up to 3% with a higher cutoff and finer grids (9 centres), and by under 1% when relaxed further (10). In the first two of those tests, weaker couplings changed by up to 11% and 6%. All of those were at the Γ point. For five more centres in smaller cells of InGaZnO₄, In₂O₃ and ZnO, three of them at a mean-value point, the higher cutoff and finer grids changed none by over 4%. In narrower gaps the spin reaches further, and the errors are larger: for Se⁺ in Si, in PBEsol, 512 sites on a mesh changed the nearest Si's coupling by about 20%, and a weaker one by over a factor of two. Each PAW file was tested on a few small radicals or free ions, against all-electron X2C in PySCF in the same functional, with the coupling's operator by our own code. Each isotope below has VASP's error in a for the worst test with s-like spin, and for the worst with pure p or d spin, whose a comes from polarisation alone, where there was such a test. Those errors are percentages of the all-electron HSE06 value, and a positive one lies on the side away from zero. With p or d spin, much of r²SCAN's and PBEsol's difference from HSE06 in a is this error in the core's treatment, so b and the atoms' spins compare the functionals more fairly. The field gradients weren't tested in that way. Quadrupole couplings of B, Zn, Ga, Ge and In may be somewhat off. Searching 47 defects again, with three times the random moves, found a state that was over 0.1 eV lower at 5 of their 154 stable charges (3%), all in oxides.", "definitions": "Couplings are for H = S·A·I, with the state's whole spin S, and include the sign of the isotope's magnetic moment. The isotropic part a is the contact term. The axial part b is half of the dipolar principal value of largest size, so an axial tensor has a + 2b along its axis and a − b across it. At g = 2, 28.0 MHz splits a line by 1 mT. Vzz is the electric field gradient's principal value of largest size, and η is |Vxx − Vyy|/|Vzz|. In the methods other than HSE06, b and Vzz are from the principal values whose axes lie nearest to HSE06's. An atom's spin is the net spin, in electrons, of all the space that is nearer to it than to any other atom, so a vacancy's is shared among its neighbours. The parts by angular momentum are those within its PAW sphere, which misses much of a diffuse orbital and can take in some of a neighbour's. Places are in Å from the defect's middle. They and the axes are in the Cartesian frame of the primitive cell below. A small v is a vacancy.", "notes": ["Another state, with S = 1/2, was relaxed too, and in HSE06 lies 0.02 eV above this one, which is too close to tell which is the ground state.", "Spin lies in the d shell of Fe. Except in high-spin d⁵ and octahedral d³, the missing orbital term can change its couplings by up to a factor of three, or even their sign."], "structure_in_HSE06": {"in_words": "One Fe lies on a 4-fold site of Si, with 1 O at 1.74 Å and 3 N at 1.79 to 1.80 Å.", "atoms_as_element_x_y_z_spin": ["Fe 0.00 0.00 0.00 3.04", "O 1.63 0.40 0.46 0.18", "N -0.50 -0.19 -1.71 -0.02", "N -0.43 -1.57 0.75 -0.19", "N -1.05 1.23 0.77 0.04"]}, "spin_on_all_atoms_by_element": {"HSE06": {"Fe": 3.04, "N": -0.28, "O": 0.17, "Si": 0.07}, "DD-PBE0": {"Fe": 3.36, "N": -0.62, "O": 0.18, "Si": 0.08}, "r²SCAN": {"Fe": 2.55, "N": 0.19, "O": 0.17, "Si": 0.08}, "PBEsol": {"Fe": 2.23, "N": 0.47, "O": 0.2, "Si": 0.1}}, "isotopes": {"⁵⁷Fe": {"I": "1/2", "γ/2π_MHz/T": 1.379, "natural_abundance_percent": 2.119, "tests_on_radicals": {"with pure d spin": {"all_electron_a_in_HSE06_MHz": -40.0, "VASP's_error_percent": {"HSE06": -3, "r²SCAN": 23, "PBEsol": 2}}}}, "¹⁷O": {"I": "5/2", "γ/2π_MHz/T": -5.774, "Q_barn": -0.0256, "natural_abundance_percent": 0.038, "tests_on_radicals": {"with s-like spin": {"all_electron_a_in_HSE06_MHz": -275, "VASP's_error_percent": {"HSE06": 3, "r²SCAN": 15, "PBEsol": 6}}, "with pure p spin": {"all_electron_a_in_HSE06_MHz": -58.8, "VASP's_error_percent": {"HSE06": 5, "r²SCAN": 69, "PBEsol": 19}}, "VASP's_error_in_b_in_HSE06_percent": 2}}, "¹⁴N": {"I": "1", "γ/2π_MHz/T": 3.078, "Q_barn": 0.02044, "natural_abundance_percent": 99.632, "tests_on_radicals": {"with s-like spin": {"all_electron_a_in_HSE06_MHz": 127, "VASP's_error_percent": {"HSE06": 2, "r²SCAN": 13, "PBEsol": 5}}, "with pure p spin": {"all_electron_a_in_HSE06_MHz": 26.2, "VASP's_error_percent": {"HSE06": 6, "r²SCAN": 67, "PBEsol": 22}}, "VASP's_error_in_b_in_HSE06_percent": 3}}, "²⁹Si": {"I": "1/2", "γ/2π_MHz/T": -8.465, "natural_abundance_percent": 4.6832, "tests_on_radicals": {"with s-like spin": {"all_electron_a_in_HSE06_MHz": -416, "VASP's_error_percent": {"HSE06": 1, "r²SCAN": -5, "PBEsol": 2}}, "with pure p spin": {"all_electron_a_in_HSE06_MHz": -145, "VASP's_error_percent": {"HSE06": 3, "r²SCAN": -15, "PBEsol": 8}}, "VASP's_error_in_b_in_HSE06_percent": -1}}}, "about_the_shells": "No symmetry was imposed on the runs. The approximate point group has those of the crystal's operations that keep the nearby atoms within 0.07 Å (0.2 Å in a flexible network, if its bonds match), and the main spins and their couplings within 15%, in HSE06 or on a mesh if one was run. Spins and tensors are averaged over it, since the supercell and its k-point often have less symmetry than the defect. Where they split like nuclei by more than that, the group found is too low. A shell is the nuclei of one element that lie about as far from the defect's middle and whose principal values match within about 5% of the largest, by symmetry or by chance. Its values are their mean, and its place, neighbours and axis are those of one of them. Only the defect's own atoms, those with the most spin and the most strongly coupled are given, and none that lies nearly as close to the defect's image in the next cell. The values are for one frozen structure, whose spin can be gathered on fewer atoms than ESR finds. A real centre that hops or tunnels between like distortions shows their average, and one on another of the host's sites may differ.", "approximate_point_group": "C1", "shells": [{"nucleus": "⁵⁷Fe", "count": 1, "role": "the defect's own and the one with the most spin in HSE06", "place_Å": "0.00 0.00 0.00", "neighbours": "1 O at 1.74 Å and 3 N at 1.79 to 1.80 Å", "spin_on_each_atom": {"HSE06": 3.036, "DD-PBE0": 3.358, "r²SCAN": 2.554, "PBEsol": 2.233}, "spin_in_its_sphere_in_HSE06": {"s": 0.016, "p": 0.045, "d": 2.917}, "isotropic_a_MHz": {"HSE06": -13.6, "DD-PBE0": -14.9, "r²SCAN": -10.6, "PBEsol": -11.3}, "core's_part_of_a_in_HSE06_MHz": -32.9, "axial_b_MHz": {"HSE06": -1.86, "DD-PBE0": -1.29, "r²SCAN": -2.49, "PBEsol": -3.01}, "principal_values_in_HSE06_MHz": [-17.3, -12.7, -10.7], "axis_of_b_in_HSE06": "-0.02 1.00 0.08"}, {"nucleus": "¹⁷O", "count": 1, "place_Å": "1.63 0.40 0.46", "from_the_nearest_atom_with_the_most_spin_Å": 1.74, "neighbours": "1 Si at 1.64 Å and 1 Fe at 1.74 Å", "spin_on_each_atom": {"HSE06": 0.177, "DD-PBE0": 0.199, "r²SCAN": 0.161, "PBEsol": 0.162}, "spin_in_its_sphere_in_HSE06": {"s": 0.007, "p": 0.139}, "isotropic_a_MHz": {"HSE06": -18.7, "DD-PBE0": -22.1, "r²SCAN": -17.5, "PBEsol": -9.54}, "core's_part_of_a_in_HSE06_MHz": 8.07, "axial_b_MHz": {"HSE06": -5.54, "DD-PBE0": -4.58, "r²SCAN": -6.18, "PBEsol": -5.97}, "principal_values_in_HSE06_MHz": [-29.7, -16.5, -9.68], "axis_of_b_in_HSE06": "0.59 0.27 0.76", "quadrupole_coupling_eQVzz/h_MHz": {"HSE06": -3.89, "DD-PBE0": -3.9, "r²SCAN": -3.68, "PBEsol": -3.69}, "η_in_HSE06": 0.36}, {"nucleus": "¹⁴N", "count": 1, "place_Å": "-0.50 -0.19 -1.71", "from_the_nearest_atom_with_the_most_spin_Å": 1.79, "neighbours": "2 Si at 1.75 to 1.76 Å and 1 Fe at 1.79 Å", "spin_on_each_atom": {"HSE06": -0.024, "DD-PBE0": -0.203, "r²SCAN": 0.157, "PBEsol": 0.226}, "spin_in_its_sphere_in_HSE06": {"s": 0.003, "p": -0.032}, "isotropic_a_MHz": {"HSE06": 4.37, "DD-PBE0": 2.68, "r²SCAN": 7.83, "PBEsol": 6.61}, "core's_part_of_a_in_HSE06_MHz": 0.62, "axial_b_MHz": {"HSE06": -4.7, "DD-PBE0": -7.02, "r²SCAN": -2.64, "PBEsol": -1.87}, "principal_values_in_HSE06_MHz": [12.9, 5.26, -5.04], "quadrupole_coupling_eQVzz/h_MHz": {"HSE06": 2.46, "DD-PBE0": 3.27, "r²SCAN": 1.58, "PBEsol": 1.16}, "η_in_HSE06": 0.72}, {"nucleus": "²⁹Si", "count": 1, "place_Å": "-1.42 -2.80 -0.03", "from_the_nearest_atom_with_the_most_spin_Å": 3.14, "neighbours": "1 O at 1.61 Å and 3 N at 1.71 to 1.76 Å", "spin_on_each_atom": {"HSE06": 0.016, "DD-PBE0": 0.018, "r²SCAN": 0.014, "PBEsol": 0.013}, "spin_in_its_sphere_in_HSE06": {"s": 0.003, "p": 0.008, "d": 0.002}, "isotropic_a_MHz": {"HSE06": -9.48, "DD-PBE0": -11.9, "r²SCAN": -7.22, "PBEsol": -6.17}, "axial_b_MHz": {"HSE06": -0.78, "DD-PBE0": -0.83, "r²SCAN": -0.8, "PBEsol": -0.82}, "principal_values_in_HSE06_MHz": [-11.0, -8.81, -8.6], "axis_of_b_in_HSE06": "0.45 0.83 0.34"}, {"nucleus": "²⁹Si", "count": 1, "place_Å": "-1.42 1.11 -2.44", "from_the_nearest_atom_with_the_most_spin_Å": 3.04, "neighbours": "1 O at 1.61 Å and 3 N at 1.71 to 1.75 Å", "spin_on_each_atom": {"HSE06": 0.013, "DD-PBE0": 0.013, "r²SCAN": 0.015, "PBEsol": 0.018}, "spin_in_its_sphere_in_HSE06": {"s": 0.003, "p": 0.007, "d": 0.002}, "isotropic_a_MHz": {"HSE06": -7.95, "DD-PBE0": -10.1, "r²SCAN": -6.62, "PBEsol": -6.62}, "axial_b_MHz": {"HSE06": -0.91, "DD-PBE0": -0.91, "r²SCAN": -0.95, "PBEsol": -1.0}, "principal_values_in_HSE06_MHz": [-9.77, -7.26, -6.82], "axis_of_b_in_HSE06": "-0.46 0.66 -0.60"}, {"nucleus": "¹⁴N", "count": 1, "place_Å": "-0.43 -1.57 0.75", "from_the_nearest_atom_with_the_most_spin_Å": 1.79, "neighbours": "2 Si at 1.76 to 1.77 Å and 1 Fe at 1.79 Å", "spin_on_each_atom": {"HSE06": -0.186, "DD-PBE0": -0.313, "r²SCAN": -0.008, "PBEsol": 0.071}, "spin_in_its_sphere_in_HSE06": {"s": -0.003, "p": -0.149}, "isotropic_a_MHz": {"HSE06": 0.79, "DD-PBE0": 0.8, "r²SCAN": 1.38, "PBEsol": 0.98}, "core's_part_of_a_in_HSE06_MHz": 3.6, "axial_b_MHz": {"HSE06": -4.88, "DD-PBE0": -7.02, "r²SCAN": -2.61, "PBEsol": -1.88}, "principal_values_in_HSE06_MHz": [-8.97, 7.01, 4.33], "axis_of_b_in_HSE06": "-0.42 0.90 -0.11", "quadrupole_coupling_eQVzz/h_MHz": {"HSE06": 3.07, "DD-PBE0": 3.51, "r²SCAN": 2.33, "PBEsol": 1.83}, "η_in_HSE06": 0.47}, {"nucleus": "²⁹Si", "count": 1, "place_Å": "-0.07 -1.72 -2.45", "from_the_nearest_atom_with_the_most_spin_Å": 2.99, "neighbours": "1 O at 1.61 Å and 3 N at 1.71 to 1.76 Å", "spin_on_each_atom": {"HSE06": 0.009, "DD-PBE0": 0.008, "r²SCAN": 0.011, "PBEsol": 0.014}, "spin_in_its_sphere_in_HSE06": {"s": 0.002, "p": 0.004, "d": 0.002}, "isotropic_a_MHz": {"HSE06": -5.87, "DD-PBE0": -7.86, "r²SCAN": -4.23, "PBEsol": -4.54}, "axial_b_MHz": {"HSE06": -0.81, "DD-PBE0": -0.82, "r²SCAN": -0.83, "PBEsol": -0.87}, "principal_values_in_HSE06_MHz": [-7.48, -5.31, -4.81], "axis_of_b_in_HSE06": "-0.21 0.70 0.69"}, {"nucleus": "¹⁴N", "count": 1, "place_Å": "-1.05 1.23 0.77", "from_the_nearest_atom_with_the_most_spin_Å": 1.8, "neighbours": "2 Si at 1.74 to 1.76 Å and 1 Fe at 1.80 Å", "spin_on_each_atom": {"HSE06": 0.041, "DD-PBE0": 0.029, "r²SCAN": 0.111, "PBEsol": 0.16}, "spin_in_its_sphere_in_HSE06": {"s": -0.002, "p": 0.012}, "isotropic_a_MHz": {"HSE06": -1.03, "DD-PBE0": -1.13, "r²SCAN": 1.41, "PBEsol": 0.11}, "core's_part_of_a_in_HSE06_MHz": -0.61, "axial_b_MHz": {"HSE06": 3.08, "DD-PBE0": 2.94, "r²SCAN": 2.99, "PBEsol": 2.93}, "principal_values_in_HSE06_MHz": [-6.69, 5.13, -1.52], "quadrupole_coupling_eQVzz/h_MHz": {"HSE06": 3.02, "DD-PBE0": 2.89, "r²SCAN": 2.63, "PBEsol": 2.22}, "η_in_HSE06": 0.9}], "agreement_between_methods": {"about": "Each is against HSE06. The overlap is 1 − Σ|s − s′|/Σ(|s| + |s′|) over all atoms, and is 1 where their spins are the same. The counts and the mean are over the shells above that have a principal value of 5 MHz or more in HSE06, and the mean is of the changes' sizes, in the principal value whose axis lies nearest to that of HSE06's largest.", "DD-PBE0": {"overlap_of_the_atoms'_spins": 0.91, "shells_with_the_same_sign_of_a": "8 of 8", "same_strongest_shell": true, "mean_change_in_the_largest_principal_value_percent": 16}, "r²SCAN": {"overlap_of_the_atoms'_spins": 0.85, "shells_with_the_same_sign_of_a": "7 of 8", "same_strongest_shell": true, "mean_change_in_the_largest_principal_value_percent": 24}, "PBEsol": {"overlap_of_the_atoms'_spins": 0.76, "shells_with_the_same_sign_of_a": "7 of 8", "same_strongest_shell": true, "mean_change_in_the_largest_principal_value_percent": 25}}, "host_crystal": {"space_group": "Cmc2_1", "primitive_cell_Å": ["0.0000 0.0000 4.8559", "4.4423 2.7505 0.0000", "-4.4423 2.7505 0.0000"], "supercell_matrix": [[-2, 2, 1], [-2, -2, -1], [0, -2, 1]], "nearest_image_Å": 13.5}, "run_times": ["a rough start in PBEsol or PBEsol+U, an HSE06 relaxation, and the couplings in HSE06 and then in the three other methods, in VASP (160 atoms): 18,891 s on 16 vCPUs (AMD EPYC).", "a rough start in PBEsol or PBEsol+U and an HSE06 relaxation of the other state, in VASP (160 atoms): 9,478 s on 16 vCPUs (Intel Xeon)."]}